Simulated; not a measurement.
{"formula": "Ba2MgSi2O7", "space_group": "P-42_1m", "property": "elastic stiffness", "method": {"name": "r²SCAN, from the stresses under strains of about 1% with the atoms relaxed, at 0 K", "program": "dft", "known_error": "In our tests of r²SCAN on semiconductors and insulators without moments, the bulk modulus was typically 6% from the measured one (167 crystals), and the shear modulus 4%, mostly too high (57)."}, "notes": ["The constants are the independent ones, in Voigt's notation, with x along a and y in the plane of a and b.", "The first three moduli are a polycrystal's, as Hill's means of Reuss's and Voigt's bounds, and they give the sound speeds and the Debye temperature. The hydrostatic bulk modulus is a single crystal's, in the limit of zero pressure. The minimum conductivity is Cahill's estimate of what vibrations alone would carry in the same solid fully disordered, at high temperature, and isn't the crystal's.", "An elastically stable crystal can still have unstable vibrations.", "The remaining notes are on the crystal's structure and ground state.", "The gap in r²SCAN is typically 20 to 30% too narrow, by our tests."], "structure": {"cell": {"a": 8.214, "c": 5.424}, "sites": [["Ba", "4e", 0.1648, 0.6648, 0.4899], ["Mg", "2a", 0, 0, 0], ["Si", "4e", 0.3629, 0.8629, 0.0448], ["O", "2c", 0, 0.5, 0.8616], ["O", "4e", 0.3593, 0.8593, 0.7487], ["O", "8f", 0.0778, 0.1944, 0.8226]], "relaxed_in": "r²SCAN", "starting_structure": "a calculated one from the Materials Project"}, "values": {"bulk_modulus_GPa": 90.3, "shear_modulus_GPa": 43.7, "young_modulus_GPa": 113, "poisson_ratio": 0.29, "elastically_stable": true, "elastic_constants_GPa": {"C11": 147, "C12": 65.6, "C13": 63.0, "C33": 137, "C44": 44.6, "C66": 50.8}, "density_g_per_cm3": 4.24, "hydrostatic_bulk_modulus_GPa": 90.2, "bulk_modulus_bounds_GPa": [90.2, 90.4], "shear_modulus_bounds_GPa": [43.5, 43.9], "universal_anisotropy_index": 0.05, "bulk_over_shear_modulus": 2.07, "young_moduli_along_x_y_z_GPa": [106, 106, 99.5], "linear_compressibilities_along_x_y_z_per_TPa": [3.5, 3.5, 4.09], "longitudinal_sound_speed_km_per_s": 5.92, "transverse_sound_speed_km_per_s": 3.21, "mean_sound_speed_km_per_s": 3.58, "debye_temperature_K": 430, "minimum_lattice_thermal_conductivity_W_per_m_K": 1.1}, "measured": ["Measured on Ba2MgSi2O7 (C2/c): bulk modulus 85 GPa (high-pressure synchrotron X-ray diffraction).", "Measured on Ba2MgSi2O7 (phase not stated): density 4.26 g/cm³ (Eu-doped)."], "ground_state": {"method": "r²SCAN", "program": "dft", "energy_above_hull_meV_per_atom": 0, "magnetic_order": "none"}, "run_times": {"this_property": ["r²SCAN relaxation in a fixed cell for the elastic constants, 5 runs (24 atoms, 48 k-points): from 10 s (2 steps) to 25 s (5 steps) on 16 vCPUs (AMD EPYC), summing to 1.7 min."]}}